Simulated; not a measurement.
{"formula": "TlScCl4", "space_group": "P2/c", "property": "spin–orbit splittings at the band edges", "method": {"name": "r²SCAN with spin–orbit coupling", "program": "dft", "known_error": "In our tests on 11 semiconductors with no atom heavier than tellurium, r²SCAN's split-off energies were typically 5% under the measured ones (in Carrier and Wei, arXiv:cond-mat/0403409), while its gaps are usually too narrow, and its spin splittings have had only one test against measurement (Sakano et al., arXiv:1205.3005)."}, "notes": ["The bands, and so the gap, were made self-consistent with spin–orbit coupling, with no atom moved.", "The crystal has an inversion, which with time reversal keeps every level twofold, so no band's spins are split.", "Coordinates of k are in the reciprocal axes of the conventional cell.", "The remaining notes are on the crystal's structure and ground state.", "The gap of a halide in r²SCAN+rVV10 is typically 25 to 35% too narrow, by our tests."], "values": {"r²SCAN_gap_without_the_coupling_eV": 3.63, "r²SCAN_gap_with_the_coupling_eV": 3.56, "valence_top_at": "zone-boundary point k = (0.5, 0.5, 0)", "conduction_bottom_at": "near k = (0.1, 0.5, −0.36)", "valence_spin_splitting_meV": 0, "valence_spin_splitting_coefficient_α_eV_Å": 0, "conduction_spin_splitting_meV": 0, "conduction_spin_splitting_coefficient_α_eV_Å": 0}, "structure": {"cell": {"a": 6.504, "b": 8.602, "c": 6.276, "beta": 83.75}, "sites": [["Tl", "2e", 0, 0.1364, 0.25], ["Sc", "2f", 0.5, 0.633, 0.25], ["Cl", "4g", 0.2724, 0.1735, 0.6332], ["Cl", "4g", 0.2821, 0.4153, 0.0964]], "relaxed_in": "r²SCAN+rVV10", "starting_structure": "a calculated one, made by putting other elements into a structure from the Materials Project or the Crystallography Open Database and relaxing it with the learned potential PET-OMat"}, "ground_state": {"method": "r²SCAN+rVV10", "program": "dft", "energy_above_hull_meV_per_atom": 47, "magnetic_order": "none"}, "notes_on_the_results": {"notes": ["Without the coupling, neither edge is a threefold level that lies clear of the other bands, so no split-off energy is given.", "The remaining notes are on the crystal's structure and ground state.", "Another structure of this formula, one built by analogy with a form of NaScCl₄, in space group Pbcn, lies 13 meV per atom below the crystal."]}, "run_times": {"this_property": ["r²SCAN single point, 2 runs (12 atoms): 6 s (36 k-points) and 25 s (108 k-points) on 4 vCPUs (Intel Xeon).", "r²SCAN single point with band energies (12 atoms, 36 k-points, bands at 89 k-points): 6 s on 16 vCPUs (AMD EPYC).", "r²SCAN single point with band energies (12 atoms, 36 k-points, bands at 26 k-points): 19 s on 4 vCPUs (Intel Xeon).", "r²SCAN+SOC single point with band energies (12 atoms, 36 k-points, with a search for the band edges over many further k-points): 20 s on 16 vCPUs (Intel Xeon).", "Together these used 10 vCPU-minutes."]}}